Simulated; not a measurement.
{"material": "amorphous B₅₇Li₃₅Al₈ oxide", "nominal_atomic_percent": {"Al": 3.72, "B": 26.51, "Li": 16.28, "O": 53.49}, "how_its_cells_were_made": "The learned potential PET-MAD-S 1.6 cooled 6 melts of about 100 atoms (starting temperature 2300 to 2700 K) at 64 to 75 K/ps, with its pressure corrected to DFT's, to 45% of their starting temperature, and then to 300 K in a few ps. VASP, in r²SCAN+rVV10 without spin, then relaxed each glass's atoms and volume at 0 K. Springs kept the hot anions from pairing. So fast a quench leaves more disorder than a real glass has, and the composition may really crystallise or unmix.", "caution": "Some of these results are doubtful; see the notes after them.", "cells": 6, "density": {"method": "The volume that VASP's r²SCAN+rVV10 gave after the learned potential's quench.", "known_error": "It was 4% from the measured density (root mean square) in 45 oxide glasses and dense films.", "g_per_cm3": 2.13}, "thermal_conductivity": {"method": "Calculated by the harmonic theory of Allen and Feldman, in r²SCAN+rVV10 without spin, by our plane-wave PAW DFT code. That relaxed each cell's atoms again at its volume, to 0.003 eV/Å, and found its force constants by perturbation theory, at 500 eV and Γ. They were interpolated to 4×4×4 wavevectors, with the long-ranged forces of the Born charges. A mode's diffusivity sums its couplings to the others by the heat flux, and we gave that sum's delta function a Gaussian's standard deviation of 1.6 to 1.8 meV, which is four spacings of the lower half of the modes. The modes have Bose–Einstein statistics, and the structure is frozen at every temperature. Anharmonicity, the long free paths of sound waves, any electrons' heat and a film's interfaces are left out.", "known_error": "It usually reads low, and it failed its check on films. For about 55 bulk oxide glasses at room temperature, it gave a median 0.8 of the measured value, and 0.65 to 1.1 for eight in ten. About a quarter of those were measured as diffusivities, which we multiplied by our own heat capacities. For 19 oxide and nitride films the median was 0.8 too, but that range was 0.5 to 1.6, and it predicted the changes between one laboratory's films no better than assuming none. In–Zn and In–Ga–Zn oxides read 0.45 to 0.75, and no oxide of Hf or Zr could be checked. Other temperatures are nearly unchecked, and the cold values can be much lower still, as Si₃N₄'s was at 100 K.", "numerical_tests": "In tests on three to fourteen oxide cells each, other k-points, a higher cutoff or HSE06 moved the value at 300 K by under 2%. Twice the atoms moved Al₂O₃'s by 2%, and SiO₂'s by −1 ± 8%. VASP's force constants, with our own sum, agreed within 3% in two cells.", "at_300_k_w_per_m_k": 0.788, "its_standard_error_over_the_cells": 0.02, "by_cell_at_300_k_w_per_m_k": {"1": 0.743, "2": 0.775, "3": 0.862, "4": 0.725, "5": 0.783, "6": 0.839}, "thermal_diffusivity_at_300_k_mm2_per_s": 0.352, "by_temperature_w_per_m_k": {"100 K": 0.382, "150 K": 0.528, "200 K": 0.638, "250 K": 0.722, "300 K": 0.788, "400 K": 0.884, "500 K": 0.95, "600 K": 0.995}}, "minimum_thermal_conductivity": {"method": "Cahill and Pohl's formula, for comparison, with the speeds of sound from Voigt's averages of VASP's r²SCAN+rVV10 elastic constants. For those a learned potential proposed how the ions follow a strain.", "known_error": "For about 75 oxides and nitrides, the value at 300 K was a median 1.0 times the measured one, and 0.7 to 1.6 for eight in ten. Such cells' Young's moduli average about a fifth under the measured ones, so the speeds are probably a tenth low.", "longitudinal_and_transverse_speeds_km_per_s": [5.86, 3.22], "at_300_k_w_per_m_k": 1.2, "at_high_temperature_w_per_m_k": 1.4}, "thermodynamics": {"method": "Our harmonic sums over the same r²SCAN+rVV10 modes of our DFT code, at constant volume.", "known_error": "They weren't checked against measurements. They leave out anharmonicity, expansion, the glass transition and the configurational entropy.", "heat_capacity_j_per_g_k": {"100 K": 0.372, "150 K": 0.582, "200 K": 0.765, "250 K": 0.92, "300 K": 1.05, "400 K": 1.25, "500 K": 1.39, "600 K": 1.49}, "vibrational_entropy_at_300_k_j_per_k_and_mole_of_atoms": 13.5, "zero_point_energy_mev_per_atom": 113.0}, "vibrations": {"method": "Our sums over the same harmonic r²SCAN+rVV10 modes and Allen–Feldman diffusivities of our DFT code, with the cells pooled. A participation ratio is 1 where all atoms share a mode's energy equally.", "known_error": "They weren't checked against measurements. In four cells of various glasses, VASP's wavenumbers agreed within about 5 cm⁻¹ (root mean square). So small a cell describes the lowest band poorly, and overstates a localised mode's participation ratio.", "columns": ["per cent of the modes", "their mean diffusivity in mm²/s", "per cent of the conductivity at 300 K", "their mean participation ratio at Γ", "per cent of the infrared intensity at Γ, by the Born charges of every cell"], "by_wavenumber_per_cm": {"0 to 100": [5.6, 0.693, 19.0, 0.37, 0.2], "100 to 200": [11.8, 0.473, 26.6, 0.37, 1.1], "200 to 300": [11.3, 0.346, 17.4, 0.34, 2.3], "300 to 400": [10.0, 0.306, 12.0, 0.28, 4.0], "400 to 500": [9.6, 0.273, 9.0, 0.29, 4.8], "500 to 600": [8.7, 0.248, 6.2, 0.33, 4.6], "600 to 700": [8.9, 0.204, 4.3, 0.3, 5.0], "700 to 800": [7.7, 0.17, 2.5, 0.25, 5.8], "800 to 900": [3.8, 0.164, 0.9, 0.23, 3.5], "900 to 1000": [3.3, 0.145, 0.5, 0.2, 5.5], "1000 to 1100": [3.0, 0.127, 0.3, 0.16, 5.6], "1100 to 1200": [2.6, 0.175, 0.3, 0.11, 15.1], "1200 to 1300": [3.2, 0.212, 0.3, 0.13, 11.1], "1300 to 1400": [4.4, 0.188, 0.3, 0.12, 14.0], "1400 to 1500": [4.3, 0.29, 0.3, 0.13, 14.0], "1500 to 1600": [1.6, 0.22, 0.1, 0.09, 2.9], "2000 to 2100": [0.1, 0.021, 0.0, 0.02, 0.4]}}, "dielectric_response": {"method": "Perturbation theory in r²SCAN+rVV10 by our DFT code, on a shifted 2×2×2 mesh, with the ions' part from the harmonic modes at Γ. One soft mode can dominate that part in a cell, so these are medians over every cell.", "known_error": "These weren't themselves checked against measurements. In 356 oxide cells both constants were a median 2% above those of a method in VASP, whose static constant erred by about 25% against measured oxides. That one was 1.6 to 1.8 times too high for five of nine films with much La or Zr, and only 0.4 to 0.6 of the four highest measured constants, those of Nb₂O₅, SrTa₂O₆, LaLuO₃ and a bismuth borate.", "electronic_dielectric_constant": 2.38, "static_dielectric_constant": 5.77, "mean_born_charges_e": {"Al": 2.67, "B": 2.15, "Li": 1.06, "O": -1.58}}, "notes_on_the_results": {"caution": ["In these cells, as last relaxed in r²SCAN+rVV10 by our DFT code, boron has only two neighbours within 2 Å at 3 of 159 sites. The learned potential's fast quench often leaves such atoms, which a real glass needn't have. In r²SCAN+rVV10, cells with them typically have a harmonic mode at 1,800 to 2,100 cm⁻¹, which cells without them lack."]}, "run_times": ["r²SCAN+rVV10 relaxation, perturbation theory with a field and Allen–Feldman sums in our DFT code, 6 runs (99 to 103 atoms): 274 to 401 s each on 16 vCPUs (AMD EPYC, Intel Xeon)."]}